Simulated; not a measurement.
{"material": "amorphous SiO₂/largely crystalline HfO₂ with an oxide layer of 75% B and 25% Sm", "family": "dipole layers between amorphous silica and largely crystalline hafnia", "design": {"dopant": "Sm", "codopant": "B", "share": 75}, "added_cations_1e14_per_cm2": {"B": 5.44, "Sm": 1.81}, "method": "Learned potentials made this structure. NEP89 quenched the two films, and PET-MAD relaxed them, and then, with every mass set to 25 u, melted the middle of the stack at 5000 K, held it at 3200 K for 4.5 ps, cooled it to 1400 K in 9 ps and then to 100 K, and relaxed it. r²SCAN in our DFT code at 500 eV (PAW, Γ point, dipole correction) then relaxed it for up to 12 steps, towards 0.12 eV/Å. Atoms tagged 0 stayed where the potentials put them, and those tagged 2 moved as one body. The undoped stacks' and crystalline oxides' values were calculated beforehand in our DFT code, with the same PAW files. A threshold shift is the vacuum step of a blank, which is the same stack with a layer of HfO₂, less this stack's. The learned potential is poor for open 4f shells, so it melted Y in place of Sm, and only the DFT relaxation tells the two apart. There Sm is trivalent, with its 4f electrons held in the core, so their levels are left out of the gap.", "check_against_measurements": "This method missed its check: for six elements, differences between mean shifts were 0.32 V off, where 0.25 was allowed and predicting no change gives 0.44. That supports a large change's direction, and not its size. The other quantities are unchecked. No measured shift was compared for B. No measured shift was compared for Sm.", "limits": "There is no silicon channel, gate metal or fixed charge, and the layer was put at the interface by hand. The potentials have no explicit long-range electrostatics. PET-MAD's energies favour large dipoles more than r²SCAN's do, so it probably exaggerates differences between layers. The slab's free faces can set its gap. The melt's height is fixed by an assumed volume for each oxide, which the added thickness mostly repeats.", "note": "This is one small glass. Its step scatters from glass to glass by 0.6 to 1.2 V, depending on the layer, so only the mean of many is a prediction. A state's shares are as our DFT code divides it among the atoms, and another division would give other shares.", "caution": "Some of these results are doubtful; see the notes after them.", "zero_of_the_shifts": "The blank only adds HfO₂ to HfO₂, which should shift nothing, yet its vacuum step lies 0.26 ± 0.05 V from that of the stack with no layer, for an unknown cause. So the zero of these shifts is unsure by about that much, and those from the blank were mostly more negative than the measured ones. This layer's mean shift is negative from the blank and positive from the stack with no layer, so the calculation doesn't show which way it moves a threshold.", "threshold_shift_of_all_cells_V": {"mean": -0.208, "standard_error": 0.078, "cells": 127, "mean_from_the_stack_with_no_layer": 0.052}, "r2SCAN": {"vacuum_step_hafnia_less_silica_eV": -2.372, "slab_gap_eV": 3.836, "highest_filled_state_shares": {"O": 0.95, "Si": 0.03, "Hf": 0.0, "Sm": 0.02, "B": 0.01}, "lowest_empty_state_shares": {"O": 0.4, "Si": 0.0, "Hf": 0.6, "Sm": 0.0, "B": 0.0}, "threshold_shift_V": 0.779, "largest_force_left_eV_per_angstrom": 0.036, "dopants": {"B": {"effective_coordination_number": 2.78, "oxygen_bond_angstrom": 1.351, "share_of_its_oxygens_on_Si": 0.12, "share_of_its_oxygens_on_Hf": 0.62}, "Sm": {"effective_coordination_number": 4.92, "oxygen_bond_angstrom": 2.313, "share_of_its_oxygens_on_Si": 0.2, "share_of_its_oxygens_on_Hf": 0.5}}, "Si_O_Si_bridges": 46, "oxygens_on_one_Si": 4, "O_O_bonds": 0}, "structure_from_the_learned_potentials": {"cell_angstrom": [10.5, 10.5, 29.0], "elements": "O O O Si O Si O Si O O O Si Si O Si O Si O O Si O O O Si Si O O O Si Si O Si O Si O Si O Si O Si O O Si O Si O O O O Si O O O O O O O O O O Si O Si O Si O O O O O Si O O O O O Hf O Hf Hf Hf Hf O O O O Hf O O Hf O O Hf O O Hf O O Hf O O O Hf O O O O Hf O Hf Hf O O O Hf O Hf O Hf O Hf O O Hf O O O O O O O O O O Hf Hf O Hf O Hf O O Hf O O O Sm O O O B O B B O O O B O B Sm B O O", "tags": "00010110010111000001011011011100011010101001101101001010110000110101000111112111221121212222221222112111212122122211121211122221211211212212211211111111111111111111", "positions_angstrom": [[5.747, 2.725, 7.745], [1.735, 3.892, 5.776], [0.318, 4.396, 7.923], [6.294, 3.051, 9.205], [6.294, 5.914, 7.605], [4.873, 3.812, 11.642], [1.31, 4.013, 10.434], [0.259, 4.372, 6.296], [9.318, 0.576, 5.515], [7.896, 6.188, 12.283], [5.131, 6.697, 5.509], [9.841, 9.725, 11.011], [0.518, 5.046, 9.44], [3.344, 3.403, 12.03], [8.843, 1.992, 6.175], [10.344, 5.91, 5.892], [7.461, 5.685, 8.707], [9.013, 8.357, 6.155], [1.593, 8.544, 7.879], [6.676, 9.246, 11.123], [6.5, 4.325, 5.554], [5.742, 9.149, 9.778], [10.335, 9.823, 12.534], [5.953, 2.95, 6.156], [1.561, 8.027, 9.412], [6.096, 7.973, 11.977], [3.918, 0.04, 8.742], [9.652, 5.417, 10.317], [9.347, 5.636, 11.923], [4.286, 8.974, 9.093], [9.634, 3.344, 5.685], [9.035, 6.769, 6.357], [1.346, 0.962, 8.547], [1.735, 3.733, 11.996], [5.931, 2.743, 12.31], [6.416, 5.857, 5.976], [9.179, 2.442, 14.595], [2.049, 9.017, 6.396], [6.886, 1.802, 10.03], [10.226, 0.905, 8.578], [6.849, 6.424, 10.0], [4.352, 7.884, 7.848], [3.193, 3.701, 6.505], [1.382, 6.411, 9.342], [6.476, 6.449, 11.584], [0.735, 9.336, 5.539], [3.047, 8.404, 10.017], [5.332, 5.352, 12.0], [9.304, 1.963, 7.744], [6.971, 1.644, 11.653], [8.743, 6.346, 7.929], [9.842, 10.011, 7.851], [0.801, 2.209, 17.592], [4.4, 3.028, 5.592], [8.283, 9.154, 10.856], [3.531, 5.275, 6.986], [5.05, 3.683, 10.03], [0.727, 2.587, 12.626], [7.236, 1.981, 5.84], [2.794, 10.474, 6.504], [9.833, 9.723, 6.251], [7.792, 6.409, 5.401], [9.605, 2.711, 13.074], [9.387, 4.263, 12.714], [3.943, 6.858, 6.612], [9.864, 0.644, 10.141], [7.516, 4.09, 9.024], [0.352, 8.676, 10.238], [2.828, 7.73, 5.798], [3.059, 2.506, 7.627], [2.815, 0.906, 7.856], [6.436, 0.137, 11.946], [0.46, 7.817, 18.106], [9.314, 0.072, 19.599], [4.25, 4.543, 18.509], [2.609, 5.117, 16.408], [0.48, 5.546, 23.168], [5.573, 9.06, 16.226], [9.053, 4.02, 18.33], [0.559, 1.245, 19.51], [2.231, 8.211, 22.064], [7.479, 5.547, 23.168], [0.516, 10.416, 17.747], [0.32, 4.871, 17.962], [7.48, 6.8, 21.585], [5.847, 0.365, 19.561], [9.229, 8.21, 22.066], [5.53, 2.907, 19.787], [7.478, 4.076, 21.78], [5.726, 2.96, 22.07], [0.478, 9.326, 21.781], [9.228, 4.399, 23.596], [7.481, 0.295, 23.174], [7.477, 1.549, 21.593], [7.193, 7.819, 15.057], [0.479, 0.294, 23.175], [5.734, 9.648, 23.596], [2.229, 4.397, 23.598], [2.202, 4.011, 17.974], [2.258, 2.63, 19.816], [7.482, 9.328, 21.777], [5.607, 7.905, 19.812], [7.465, 6.479, 19.482], [7.484, 7.887, 18.051], [5.724, 1.592, 23.547], [8.029, 2.362, 17.692], [2.228, 6.84, 23.536], [0.425, 6.418, 19.52], [5.729, 6.842, 23.538], [3.978, 5.547, 23.166], [3.034, 6.95, 15.713], [3.976, 4.074, 21.778], [9.227, 9.646, 23.599], [9.231, 1.59, 23.547], [2.246, 8.996, 18.144], [9.192, 7.881, 19.927], [5.867, 9.239, 18.163], [2.227, 1.587, 23.549], [9.226, 8.966, 18.142], [5.727, 4.401, 23.592], [3.9, 1.166, 19.49], [7.514, 5.122, 18.004], [0.752, 0.772, 15.54], [2.227, 2.957, 22.073], [0.479, 6.799, 21.583], [3.98, 6.8, 21.583], [2.232, 9.645, 23.594], [5.743, 5.318, 20.01], [9.232, 6.84, 23.54], [8.18, 10.004, 14.711], [2.312, 7.876, 19.939], [0.479, 1.547, 21.591], [3.634, 2.209, 17.511], [3.657, 7.416, 17.757], [9.227, 2.959, 22.072], [3.934, 6.474, 19.51], [3.976, 1.548, 21.591], [5.732, 8.211, 22.064], [9.196, 5.36, 19.89], [3.981, 0.294, 23.174], [3.984, 9.327, 21.78], [9.311, 2.656, 19.9], [7.694, 1.238, 19.348], [0.479, 4.074, 21.781], [5.514, 1.855, 15.865], [9.309, 8.502, 16.048], [0.38, 9.314, 14.552], [3.973, 10.119, 18.133], [4.871, 7.137, 15.041], [8.477, 1.88, 12.191], [0.711, 1.004, 16.819], [10.435, 6.659, 12.59], [5.236, 4.192, 19.386], [5.872, 8.002, 15.404], [2.163, 0.069, 19.719], [2.126, 8.717, 16.119], [1.696, 5.088, 12.917], [4.561, 2.029, 16.637], [2.181, 5.364, 19.545], [8.16, 8.776, 15.274], [7.743, 1.337, 15.694], [1.106, 6.284, 13.213], [1.634, 7.142, 14.136], [7.596, 10.375, 17.721]]}, "structure_after_r2SCAN": {"cell_angstrom": [10.5, 10.5, 29.0], "elements": "O O O Si O Si O Si O O O Si Si O Si O Si O O Si O O O Si Si O O O Si Si O Si O Si O Si O Si O Si O O Si O Si O O O O Si O O O O O O O O O O Si O Si O Si O O O O O Si O O O O O Hf O Hf Hf Hf Hf O O O O Hf O O Hf O O Hf O O Hf O O Hf O O O Hf O O O O Hf O Hf Hf O O O Hf O Hf O Hf O Hf O O Hf O O O O O O O O O O Hf Hf O Hf O Hf O O Hf O O O Sm O O O B O B B O O O B O B Sm B O O", "tags": "00010110010111000001011011011100011010101001101101001010110000110101000111112111221121212222221222112111212122122211121211122221211211212212211211111111111111111111", "positions_angstrom": [[5.747, 2.725, 7.745], [1.735, 3.892, 5.776], [0.318, 4.396, 7.923], [6.33, 3.019, 9.194], [6.294, 5.914, 7.605], [4.925, 3.745, 11.626], [1.432, 3.898, 10.308], [0.259, 4.372, 6.296], [9.318, 0.576, 5.515], [7.937, 6.037, 12.254], [5.131, 6.697, 5.509], [9.838, 9.686, 10.895], [0.591, 4.991, 9.425], [3.415, 3.274, 12.0], [8.843, 1.992, 6.175], [10.344, 5.91, 5.892], [7.461, 5.685, 8.707], [9.013, 8.357, 6.155], [1.593, 8.544, 7.879], [6.688, 9.189, 11.111], [6.5, 4.325, 5.554], [5.714, 9.115, 9.806], [10.47, 9.855, 12.336], [5.953, 2.95, 6.156], [1.566, 7.985, 9.387], [6.169, 7.913, 11.999], [3.918, 0.04, 8.742], [9.75, 5.31, 10.344], [9.404, 5.51, 11.936], [4.268, 8.969, 9.091], [9.634, 3.344, 5.685], [9.035, 6.769, 6.357], [1.346, 0.962, 8.547], [1.812, 3.58, 11.863], [5.999, 2.698, 12.294], [6.416, 5.857, 5.976], [9.488, 2.265, 14.591], [2.049, 9.017, 6.396], [6.967, 1.781, 10.02], [10.226, 0.905, 8.578], [6.873, 6.421, 10.005], [4.352, 7.884, 7.848], [3.193, 3.701, 6.505], [1.444, 6.365, 9.348], [6.522, 6.384, 11.589], [0.735, 9.336, 5.539], [3.028, 8.403, 10.019], [5.366, 5.287, 11.982], [9.304, 1.963, 7.744], [7.01, 1.586, 11.635], [8.743, 6.346, 7.929], [9.842, 10.011, 7.851], [0.998, 2.028, 17.18], [4.4, 3.028, 5.592], [8.283, 9.116, 10.809], [3.531, 5.275, 6.986], [5.08, 3.615, 10.023], [0.796, 2.436, 12.457], [7.236, 1.981, 5.84], [2.794, 10.474, 6.504], [9.833, 9.723, 6.251], [7.792, 6.409, 5.401], [9.741, 2.577, 13.04], [9.456, 4.128, 12.721], [3.943, 6.858, 6.612], [9.818, 0.645, 10.114], [7.516, 4.09, 9.024], [0.289, 8.593, 10.13], [2.828, 7.73, 5.798], [3.059, 2.506, 7.627], [2.815, 0.906, 7.856], [6.453, 0.087, 11.939], [0.729, 7.615, 17.74], [9.557, -0.201, 19.174], [4.475, 4.275, 18.072], [2.873, 4.954, 16.011], [0.719, 5.241, 22.719], [5.893, 8.893, 15.753], [9.275, 3.747, 17.823], [0.766, 1.005, 19.057], [2.47, 7.905, 21.614], [7.718, 5.242, 22.719], [0.734, 10.223, 17.26], [0.543, 4.652, 17.498], [7.719, 6.494, 21.135], [6.067, 0.072, 19.136], [9.468, 7.905, 21.617], [5.736, 2.617, 19.336], [7.716, 3.77, 21.331], [5.965, 2.654, 21.621], [0.717, 9.02, 21.331], [9.467, 4.094, 23.146], [7.72, -0.011, 22.725], [7.716, 1.243, 21.143], [7.494, 7.527, 14.696], [0.718, -0.012, 22.725], [5.973, 9.342, 23.146], [2.468, 4.092, 23.149], [2.419, 3.786, 17.516], [2.488, 2.378, 19.389], [7.721, 9.022, 21.328], [5.848, 7.622, 19.403], [7.7, 6.192, 19.024], [7.698, 7.646, 17.643], [5.963, 1.286, 23.097], [8.124, 2.124, 17.298], [2.466, 6.534, 23.087], [0.639, 6.132, 19.063], [5.968, 6.537, 23.089], [4.217, 5.241, 22.717], [3.354, 6.766, 15.335], [4.215, 3.768, 21.329], [9.466, 9.34, 23.149], [9.47, 1.284, 23.097], [2.502, 8.777, 17.765], [9.422, 7.57, 19.486], [6.057, 8.961, 17.734], [2.465, 1.282, 23.1], [9.453, 8.704, 17.738], [5.965, 4.096, 23.143], [4.128, 0.933, 19.034], [7.776, 4.898, 17.507], [1.298, 0.656, 15.129], [2.466, 2.651, 21.624], [0.718, 6.493, 21.134], [4.218, 6.494, 21.134], [2.47, 9.339, 23.144], [6.004, 5.016, 19.555], [9.47, 6.535, 23.091], [8.588, 9.664, 14.384], [2.6, 7.606, 19.508], [0.718, 1.241, 21.142], [3.767, 1.981, 17.049], [4.051, 7.252, 17.358], [9.466, 2.653, 21.623], [4.189, 6.202, 19.069], [4.215, 1.242, 21.142], [5.971, 7.905, 21.615], [9.416, 5.05, 19.419], [4.22, -0.011, 22.724], [4.223, 9.021, 21.33], [9.542, 2.382, 19.437], [7.908, 0.958, 18.913], [0.718, 3.768, 21.332], [5.53, 1.622, 15.289], [9.598, 8.116, 15.733], [0.666, 9.145, 14.252], [4.209, 9.935, 17.659], [5.178, 6.916, 14.643], [8.473, 1.752, 12.317], [1.029, 0.839, 16.382], [10.472, 6.561, 12.62], [5.461, 3.907, 18.935], [6.178, 7.784, 14.989], [2.383, -0.174, 19.272], [2.455, 8.5, 15.783], [1.703, 4.929, 12.756], [4.62, 1.79, 16.109], [2.413, 5.12, 19.086], [8.495, 8.429, 14.934], [7.8, 1.02, 15.25], [1.224, 6.16, 13.043], [1.951, 7.03, 13.79], [7.82, 10.107, 17.305]]}, "notes_on_the_results": {"known_limit": "Where our DFT code holds a lanthanide's 4f shell in the core, it uses pslibrary's PAW files with an added f projector. That projector was set by agreement with VASP, so a repeat in VASP isn't wholly independent. "}, "run_times": ["melt and quench of 2 cells with the learned potential PET-MAD, 64 runs (164 atoms): 2,184 to 7,458 s each on 4 vCPUs (AMD EPYC, Intel Xeon).", "r²SCAN relaxation in our DFT code, 128 runs (164 atoms): 127 to 865 s each on 16 vCPUs (AMD EPYC, Intel Xeon).", "HSE06 single point in our DFT code, 4 runs (164 atoms): 640 to 742 s each on 16 vCPUs (AMD EPYC, Intel Xeon)."]}